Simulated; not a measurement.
{"formula": "Pu2AsS", "space_group": "R-3m", "property": "electric field gradients and quadrupole couplings", "method": {"name": "r²SCAN", "program": "dft", "known_error": "In our tests on 74 crystals, none a known magnet or with a U, 83 quadrupole couplings lay typically 10% from the measured ones, but small ones can be far off, and in four salts with nearly degenerate d orbitals Fe's Mössbauer splittings were mostly 1.6 to 3 times too large."}, "notes": ["The gradients are for atoms at rest. Vzz is the tensor's principal value of largest size. A coupling is the size of eQVzz/h, for the isotope's tabulated quadrupole moment Q (Stone, IAEA, INDC(NDS)-0833, 2021).", "Spin–orbit coupling is left out, which can move the gradients at and beside Pu. In our tests it moved some heavy elements' by next to nothing, and Bi's in Bi₂Se₃ by over half.", "The gradients are those of the magnetic state, whose order, uneven filling of the orbitals or slight distortion can give a site a gradient or an asymmetry that the structure's symmetry forbids. Where it makes a site's atoms differ, the largest is given. An NQR line leaves out the hyperfine field of that order, which would split it.", "The remaining notes are on the crystal's structure and ground state.", "A partly filled 5f shell has several states in r²SCAN, and a calculation can end in one that is up to 0.1 eV per atom above the lowest, with another gap and another ranking of the magnetic orders. In our tests, r²SCAN's volumes for metals with moments on plutonium ran from 6% too small to 10% too large.", "The ground state's moments on plutonium are the spins alone, without the orbital moments that spin–orbit coupling brings. The real moments on plutonium, and their order, may be quite different, and in many such metals they vanish.", "DFT can miss strong correlation in the 5f bands of plutonium, so the real states at the Fermi level may be quite different.", "r²SCAN can give a metal moments that are too large, or that the real one lacks, and can choose the wrong order."], "caution": "Some of these results are doubtful; see the notes after them.", "structure": {"cell": {"a": 4.064, "c": 20.304}, "sites": [["Pu", "6c", 0, 0, 0.2487], ["As", "3a", 0, 0, 0], ["S", "3b", 0, 0, 0.5]], "relaxed_in": "r²SCAN", "starting_structure": "a calculated one from the Alexandria database"}, "values": {"sites": {"Pu": {"Vzz_1e21_V_per_m2": null}, "As": {"Vzz_1e21_V_per_m2": 0.28, "asymmetry": 0.0, "Vzz_axis": "along c", "isotope": "75As", "quadrupole_coupling_size_MHz": 2.12, "highest_NQR_line_MHz": 1.06}, "S": {"Vzz_1e21_V_per_m2": -1.05, "asymmetry": 0.0, "isotope": "33S", "quadrupole_coupling_size_MHz": 1.76, "highest_NQR_line_MHz": 0.882}}}, "ground_state": {"method": "r²SCAN", "program": "dft", "energy_above_hull_meV_per_atom": 13, "magnetic_order": "antiferromagnetic"}, "notes_on_the_results": {"notes": ["In 10²¹ V/m², Vzz comes out as −10.6 (asymmetry 0.00) at Pu. That isn't given as a value, since the f shell may be partly filled, and this calculation can't be relied on for which of its orbitals are filled.", "By Löwdin's projections, As's p orbital along the axis of Vzz holds 1.22 electrons, and the two across it 1.21 each on average. These counts move charge from anions to cations, so they compare only between sites with like neighbours, and to about 0.03 electron. In our tests an imbalance of under 0.2 electron followed the gradient poorly.", "At S, a coarser mesh of k-points may change the gradient by up to a quarter, or by 0.04 × 10²¹ V/m² where it is small."]}, "run_times": {"this_property": ["r²SCAN single point with electric field gradients, 2 runs (8 atoms, spin-polarised): 60 s (2,000 k-points) and 68 s (1,024 k-points) on 16 vCPUs (Intel Xeon).", "r²SCAN single point (8 atoms, 432 k-points, spin-polarised): 69 s on 4 vCPUs (Intel Xeon).", "Together these used 39 vCPU-minutes."]}}